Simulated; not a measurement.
{"material": "amorphous SiO₂/largely crystalline HfO₂ with an oxide layer of 75% Y and 25% Ga", "family": "dipole layers between amorphous silica and largely crystalline hafnia", "design": {"dopant": "Ga", "codopant": "Y", "share": 75}, "added_cations_1e14_per_cm2": {"Ga": 1.81, "Y": 5.44}, "method": "Learned potentials made this structure. NEP89 quenched the two films, and PET-MAD relaxed them, and then, with every mass set to 25 u, melted the middle of the stack at 5000 K, held it at 3200 K for 4.5 ps, cooled it to 1400 K in 9 ps and then to 100 K, and relaxed it. r²SCAN at 500 eV (PAW, Γ point, dipole correction) then relaxed it for up to 12 steps, towards 0.12 eV/Å. Atoms tagged 0 stayed where the potentials put them, and those tagged 2 moved as one body. The undoped stacks' and crystalline oxides' values were calculated beforehand in the DFT code, with the same PAW files. A threshold shift is the vacuum step of a blank, which is the same stack with a layer of HfO₂, less this stack's.", "check_against_measurements": "This method missed its check: for six elements, differences between mean shifts were 0.32 V off, where 0.25 was allowed and predicting no change gives 0.44. That supports a large change's direction, and not its size. The other quantities are unchecked. No measured shift was compared for Ga. Measured with Y alone, in other stacks: −0.14 V for 0.1 nm of its oxide, and −0.22 V for 0.7 nm (Zheng et al., IEEE Transactions on Electron Devices, 2022).", "limits": "There is no silicon channel, gate metal or fixed charge, and the layer was put at the interface by hand. The potentials have no explicit long-range electrostatics. PET-MAD's energies favour large dipoles more than r²SCAN's do, so it probably exaggerates differences between layers. The slab's free faces can set its gap. The melt's height is fixed by an assumed volume for each oxide, which the added thickness mostly repeats.", "note": "This is one small glass. Its step scatters from glass to glass by 0.6 to 1.2 V, depending on the layer, so only the mean of many is a prediction. A state's shares are as the DFT code divides it among the atoms, and another division would give other shares.", "zero_of_the_shifts": "The blank only adds HfO₂ to HfO₂, which should shift nothing, yet its vacuum step lies 0.26 ± 0.05 V from that of the stack with no layer, for an unknown cause. So the zero of these shifts is unsure by about that much, and those from the blank were mostly more negative than the measured ones. This layer's mean shift is negative from the blank and positive from the stack with no layer, so the calculation doesn't show which way it moves a threshold.", "threshold_shift_of_all_cells_V": {"mean": -0.229, "standard_error": 0.067, "cells": 128, "mean_from_the_stack_with_no_layer": 0.036}, "r2SCAN": {"vacuum_step_hafnia_less_silica_eV": -1.668, "slab_gap_eV": 4.152, "highest_filled_state_shares": {"O": 0.95, "Si": 0.0, "Hf": 0.02, "Ga": 0.0, "Y": 0.03}, "lowest_empty_state_shares": {"O": 0.57, "Si": 0.03, "Hf": 0.06, "Ga": 0.18, "Y": 0.17}, "threshold_shift_V": 0.92, "largest_force_left_eV_per_angstrom": 0.099, "dopants": {"Ga": {"effective_coordination_number": 3.88, "oxygen_bond_angstrom": 1.871, "share_of_its_oxygens_on_Si": 0.12, "share_of_its_oxygens_on_Hf": 0.75}, "Y": {"effective_coordination_number": 4.96, "oxygen_bond_angstrom": 2.225, "share_of_its_oxygens_on_Si": 0.56, "share_of_its_oxygens_on_Hf": 0.56}}, "Si_O_Si_bridges": 41, "oxygens_on_one_Si": 14, "O_O_bonds": 0}, "structure_from_the_learned_potentials": {"cell_angstrom": [10.5, 10.5, 29.0], "elements": "O Si Si O Si Si O O O O O O O O Si Si O Si O O Si O Si O O O O O O O O O Si Si Si Si O Si O O O O O O O O O Si Si Si O O Si O Si Si Si O O Si O Si O O O O O O O O Si O O O O Hf O Hf Hf O O Hf O O Hf O O O O O O O O O Hf O O O O Hf Hf O Hf Hf Hf O O Hf O Hf O O Hf Hf Hf O Hf O Hf Hf O Hf O O O O O O O O O O O O Hf O O Hf O O Hf Hf O O Ga O O O O O Y O O O O Ga O O Y Y Y Y Y O", "tags": "00111101010010011110101010000111100000111001111110000100010111100000100121211221211121122222111212121221122221222221121211111112212111122221121211111111111111111111", "positions_angstrom": [[3.792, 8.636, 7.675], [7.759, 6.128, 5.942], [10.046, 2.226, 9.665], [4.048, 9.068, 12.423], [10.326, 8.76, 8.826], [1.092, 9.165, 13.894], [2.529, 9.743, 5.746], [4.309, 5.187, 9.877], [0.84, 8.974, 7.549], [9.728, 7.257, 9.076], [9.82, 1.981, 8.077], [0.315, 0.647, 6.057], [0.629, 8.964, 10.234], [5.934, 2.507, 5.651], [5.158, 8.145, 8.416], [3.98, 9.106, 14.045], [7.24, 4.577, 11.811], [3.198, 1.042, 9.14], [6.363, 0.62, 10.26], [5.305, 6.587, 8.034], [0.114, 10.11, 11.252], [7.894, 6.068, 7.553], [3.5, 5.842, 11.126], [7.062, 10.428, 5.606], [6.385, 3.174, 9.672], [6.581, 5.103, 5.494], [7.075, 1.338, 7.804], [5.059, 8.904, 5.368], [7.426, 7.683, 5.533], [5.217, 8.523, 9.987], [0.992, 7.593, 13.612], [8.69, 2.554, 10.5], [7.666, 3.813, 10.439], [0.003, 4.905, 6.081], [1.467, 10.311, 6.83], [2.9, 5.617, 5.875], [6.392, 8.9, 7.674], [5.436, 4.038, 5.959], [4.174, 7.767, 14.917], [4.371, 5.87, 12.465], [0.219, 0.966, 10.418], [0.161, 3.307, 5.927], [8.515, 2.015, 5.755], [2.246, 4.834, 11.231], [8.677, 6.654, 13.795], [3.228, 10.169, 10.095], [2.902, 2.321, 10.097], [8.767, 2.85, 14.744], [6.1, 1.66, 9.074], [7.073, 1.446, 6.185], [10.377, 5.223, 7.68], [4.625, 1.343, 8.383], [3.629, 8.592, 6.039], [8.537, 4.999, 9.718], [6.535, 8.962, 6.034], [9.963, 1.967, 6.457], [4.356, 5.309, 8.299], [0.582, 3.419, 9.979], [9.2, 5.596, 5.36], [1.862, 3.26, 10.982], [1.083, 10.06, 12.546], [3.778, 8.837, 10.84], [9.04, 9.696, 8.788], [1.372, 5.433, 5.407], [4.016, 4.548, 5.288], [2.956, 5.472, 7.5], [5.168, 4.098, 7.574], [2.117, 0.875, 7.904], [9.65, 3.441, 18.219], [3.246, 7.139, 5.467], [9.157, 5.873, 8.532], [7.435, 2.788, 13.88], [4.3, 7.393, 23.712], [2.422, 3.816, 17.931], [0.803, 10.207, 23.667], [4.239, 3.626, 17.092], [2.918, 1.18, 18.416], [0.802, 3.587, 22.177], [4.303, 8.839, 22.19], [8.937, 0.872, 18.176], [6.054, 5.002, 21.696], [0.892, 7.644, 18.07], [7.857, 9.135, 19.983], [5.21, 9.286, 17.568], [4.302, 3.586, 22.18], [5.058, 1.804, 16.653], [0.128, 6.46, 19.35], [6.054, 10.252, 21.706], [0.802, 4.952, 23.652], [7.8, 10.206, 23.667], [7.804, 4.954, 23.652], [2.552, 5.001, 21.696], [5.39, 6.945, 19.071], [10.149, 9.277, 17.662], [2.435, 10.191, 19.612], [7.8, 2.149, 23.708], [4.404, 5.654, 16.62], [7.8, 7.393, 23.711], [2.484, 9.663, 14.616], [6.051, 6.249, 23.282], [6.043, 9.794, 19.38], [4.3, 2.147, 23.71], [0.802, 8.84, 22.193], [0.993, 2.443, 18.372], [7.652, 2.526, 18.293], [2.553, 2.472, 21.895], [9.552, 7.726, 21.901], [7.802, 8.84, 22.191], [9.551, 10.252, 21.711], [6.173, 5.185, 19.565], [6.051, 7.726, 21.9], [2.551, 10.253, 21.708], [9.551, 6.247, 23.282], [9.55, 1.005, 23.291], [2.552, 6.248, 23.282], [0.839, 8.918, 20.003], [9.493, 4.941, 19.602], [0.802, 2.149, 23.707], [9.638, 10.053, 19.502], [6.051, 1.001, 23.289], [4.28, 4.188, 19.942], [9.585, 0.398, 16.208], [10.311, 9.484, 14.833], [1.611, 5.05, 14.261], [0.37, 6.725, 16.412], [9.711, 4.162, 14.823], [7.743, 3.593, 20.067], [9.551, 2.474, 21.897], [4.306, 10.205, 23.664], [3.534, 3.456, 15.23], [4.303, 4.952, 23.653], [6.188, 3.945, 17.91], [7.921, 6.021, 19.212], [0.692, 0.954, 19.707], [4.195, 7.393, 17.654], [9.553, 5.001, 21.695], [6.05, 2.473, 21.896], [7.801, 3.588, 22.178], [2.552, 7.727, 21.9], [4.217, 9.314, 20.106], [0.006, 6.096, 14.634], [2.552, 1.003, 23.29], [6.445, 1.133, 19.049], [0.802, 7.393, 23.711], [2.566, 4.906, 19.654], [4.875, 10.322, 14.588], [3.05, 7.39, 10.692], [9.096, 9.839, 11.8], [8.171, 2.282, 16.233], [0.875, 1.527, 16.549], [1.337, 2.894, 14.487], [1.645, 2.627, 12.438], [7.206, 7.91, 11.965], [7.843, 10.228, 15.28], [2.646, 6.531, 18.683], [7.578, 6.213, 12.357], [0.964, 3.873, 20.053], [9.848, 1.652, 14.465], [3.661, 5.602, 14.453], [7.5, 9.395, 10.217], [8.411, 8.905, 13.654], [6.358, 1.329, 15.017], [3.641, 0.126, 16.622], [2.582, 8.949, 17.819]]}, "structure_after_r2SCAN": {"cell_angstrom": [10.5, 10.5, 29.0], "elements": "O Si Si O Si Si O O O O O O O O Si Si O Si O O Si O Si O O O O O O O O O Si Si Si Si O Si O O O O O O O O O Si Si Si O O Si O Si Si Si O O Si O Si O O O O O O O O Si O O O O Hf O Hf Hf O O Hf O O Hf O O O O O O O O O Hf O O O O Hf Hf O Hf Hf Hf O O Hf O Hf O O Hf Hf Hf O Hf O Hf Hf O Hf O O O O O O O O O O O O Hf O O Hf O O Hf Hf O O Ga O O O O O Y O O O O Ga O O Y Y Y Y Y O", "tags": "00111101010010011110101010000111100000111001111110000100010111100000100121211221211121122222111212121221122221222221121211111112212111122221121211111111111111111111", "positions_angstrom": [[3.792, 8.636, 7.675], [7.759, 6.128, 5.942], [10.049, 2.246, 9.654], [4.046, 8.955, 12.375], [10.331, 8.757, 8.814], [1.11, 9.111, 13.757], [2.529, 9.743, 5.746], [4.319, 5.164, 9.87], [0.84, 8.974, 7.549], [9.711, 7.265, 9.077], [9.82, 1.981, 8.077], [0.315, 0.647, 6.057], [0.646, 8.973, 10.207], [5.934, 2.507, 5.651], [5.158, 8.145, 8.416], [4.003, 8.972, 13.988], [7.155, 4.577, 11.743], [3.198, 1.049, 9.129], [6.36, 0.622, 10.259], [5.305, 6.587, 8.034], [0.137, 10.133, 11.209], [7.894, 6.068, 7.553], [3.492, 5.864, 11.076], [7.062, 10.428, 5.606], [6.384, 3.164, 9.639], [6.581, 5.103, 5.494], [7.075, 1.338, 7.804], [5.059, 8.904, 5.368], [7.426, 7.683, 5.533], [5.217, 8.531, 9.977], [0.936, 7.569, 13.367], [8.693, 2.562, 10.49], [7.651, 3.806, 10.408], [0.003, 4.905, 6.081], [1.467, 10.311, 6.83], [2.9, 5.617, 5.875], [6.392, 8.9, 7.674], [5.436, 4.038, 5.959], [4.21, 7.651, 14.906], [4.384, 5.937, 12.395], [0.245, 0.989, 10.379], [0.161, 3.307, 5.927], [8.515, 2.015, 5.755], [2.246, 4.852, 11.203], [8.683, 6.588, 13.673], [3.233, 10.186, 10.097], [2.909, 2.35, 10.05], [8.789, 2.82, 14.552], [6.095, 1.652, 9.065], [7.073, 1.446, 6.185], [10.377, 5.223, 7.68], [4.625, 1.343, 8.383], [3.629, 8.592, 6.039], [8.547, 4.997, 9.721], [6.535, 8.962, 6.034], [9.963, 1.967, 6.457], [4.356, 5.309, 8.299], [0.576, 3.451, 9.949], [9.2, 5.596, 5.36], [1.87, 3.281, 10.931], [1.142, 10.096, 12.476], [3.762, 8.82, 10.788], [9.057, 9.705, 8.753], [1.372, 5.433, 5.407], [4.016, 4.548, 5.288], [2.956, 5.472, 7.5], [5.168, 4.098, 7.574], [2.117, 0.875, 7.904], [9.649, 3.376, 17.988], [3.246, 7.139, 5.467], [9.157, 5.873, 8.532], [7.469, 2.77, 13.672], [4.315, 7.304, 23.463], [2.35, 3.788, 17.686], [0.818, 10.118, 23.418], [4.264, 3.508, 17.039], [2.993, 1.184, 18.249], [0.817, 3.498, 21.928], [4.318, 8.75, 21.941], [8.958, 0.827, 17.974], [6.069, 4.913, 21.447], [0.93, 7.608, 17.852], [7.882, 9.051, 19.75], [5.234, 9.247, 17.342], [4.316, 3.498, 21.931], [5.19, 1.742, 16.508], [0.212, 6.331, 19.08], [6.069, 10.163, 21.457], [0.816, 4.864, 23.403], [7.815, 10.118, 23.418], [7.819, 4.865, 23.404], [2.567, 4.912, 21.448], [5.446, 6.914, 18.791], [10.152, 9.213, 17.452], [2.456, 10.145, 19.377], [7.814, 2.06, 23.459], [4.442, 5.505, 16.5], [7.814, 7.305, 23.462], [2.502, 9.503, 14.535], [6.066, 6.16, 23.033], [6.06, 9.695, 19.159], [4.315, 2.058, 23.462], [0.817, 8.752, 21.944], [0.973, 2.389, 18.165], [7.623, 2.447, 18.067], [2.568, 2.384, 21.646], [9.567, 7.637, 21.652], [7.817, 8.751, 21.942], [9.566, 10.164, 21.462], [6.204, 5.164, 19.325], [6.066, 7.637, 21.65], [2.566, 10.164, 21.459], [9.566, 6.159, 23.034], [9.565, 0.917, 23.042], [2.566, 6.16, 23.033], [0.859, 8.843, 19.762], [9.503, 4.877, 19.358], [0.817, 2.06, 23.458], [9.646, 9.988, 19.272], [6.066, 0.913, 23.04], [4.274, 4.129, 19.582], [9.598, 0.363, 16.022], [10.337, 9.436, 14.696], [1.695, 5.007, 14.166], [0.415, 6.723, 16.175], [9.752, 4.117, 14.654], [7.759, 3.525, 19.826], [9.566, 2.385, 21.648], [4.321, 10.116, 23.415], [3.552, 3.293, 15.157], [4.318, 4.864, 23.404], [6.243, 3.92, 17.696], [7.954, 6.0, 19.036], [0.714, 0.877, 19.478], [4.228, 7.347, 17.378], [9.568, 4.912, 21.446], [6.065, 2.385, 21.647], [7.816, 3.499, 21.929], [2.567, 7.638, 21.651], [4.226, 9.235, 19.867], [0.062, 6.037, 14.433], [2.567, 0.915, 23.041], [6.47, 1.041, 18.878], [0.817, 7.304, 23.462], [2.54, 4.872, 19.379], [4.895, 10.212, 14.485], [3.025, 7.384, 10.584], [9.12, 9.853, 11.742], [8.173, 2.247, 16.023], [0.91, 1.441, 16.363], [1.353, 2.851, 14.407], [1.659, 2.618, 12.365], [7.229, 7.902, 11.858], [7.855, 10.202, 15.102], [2.695, 6.514, 18.438], [7.557, 6.201, 12.258], [0.97, 3.788, 19.833], [9.863, 1.613, 14.293], [3.762, 5.42, 14.368], [7.512, 9.403, 10.156], [8.443, 8.83, 13.548], [6.369, 1.29, 14.78], [3.69, 0.111, 16.447], [2.6, 8.94, 17.598]]}, "run_times": ["melt and quench of 2 cells with the learned potential PET-MAD, 64 runs (164 atoms): 2,831 to 5,038 s each on 4 vCPUs (AMD EPYC, Intel Xeon).", "r²SCAN relaxation, 128 runs (164 atoms): 103 to 878 s each on 16 vCPUs (AMD EPYC, Intel Xeon).", "HSE06 single point, 4 runs (164 atoms): 434 to 702 s each on 16 vCPUs (AMD EPYC, Intel Xeon)."]}